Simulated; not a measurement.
{"formula": "Sc3NiPd2Sn3", "space_group": "P-62m", "property": "plasma frequency and Fermi velocity", "method": {"name": "r²SCAN", "program": "The DFT code and BoltzTraP2 26.3.1", "known_error": "In our tests on 28 metals, its plasma frequencies missed the measured ones by 13% in the median and were mostly too high, most of all in the magnets Fe and FeSn, at 1.7 and 2.6 times the measured."}, "notes": ["BoltzTraP2 interpolated the bands from 120 irreducible k-points. The sums over the Fermi surface are at 300 K, without spin–orbit coupling. The plasma frequency is Drude's, unscreened. All electrons are taken to have one mean free path λ, which isn't calculated. Correlations that make electrons heavier are left out."], "caution": "Some of these results are doubtful; see the notes after them.", "values": {"plasma_frequency_eV": 3.08, "rms_fermi_velocity_1e5_m_per_s": 5.21, "resistivity_times_mean_free_path_1e-16_ohm_m2": 27.7, "lowest_plasma_frequency_eV": 1.35, "highest_plasma_frequency_eV": 4.98, "resistivity_times_mean_free_path_along_best_axis_1e-16_ohm_m2": 11.1, "resistivity_times_mean_free_path_along_worst_axis_1e-16_ohm_m2": 110}, "structure": {"cell": {"a": 7.412, "c": 3.536}, "sites": [["Sc", "3f", 0.3911, 0, 0], ["Ni", "1a", 0, 0, 0], ["Pd", "2d", "1/3", "2/3", 0.5], ["Sn", "3g", 0.7374, 0, 0.5]], "relaxed_in": "r²SCAN", "starting_structure": "a calculated one from the Open Quantum Materials Database"}, "ground_state": {"method": "r²SCAN", "program": "dft", "energy_above_hull_meV_per_atom": 0, "magnetic_order": "none"}, "notes_on_the_results": {"notes": ["The plasma frequency is 1.35 eV in the ab plane and 4.98 along c, with a root mean square of 3.08. On their own k-mesh, these sums have 0.25 states per eV and atom at the Fermi level.", "The resistivity times λ is 110 × 10⁻¹⁶ Ω m² in the ab plane and 11.1 along c, with a harmonic mean of 27.7.", "Its free electrons move almost only along one direction. Such a metal often opens a gap by a Peierls distortion, which needs a larger cell or less symmetry than the relaxation allows."]}, "run_times": {"this_property": ["r²SCAN single point with band energies, 2 runs (9 atoms, 297 k-points): 25 s (bands at 56 k-points) and 39 s (bands at 120 k-points) on 4 vCPUs (AMD EPYC).", "r²SCAN single point with band energies (9 atoms, 297 k-points, bands at 320 k-points): 26 s on 16 vCPUs (AMD EPYC).", "BoltzTraP2, band interpolation and Boltzmann transport, 2 runs (9 atoms): 3 s (7 bands, 120 irreducible k-points) and 4 s (6 bands, 56 irreducible k-points) on 4 vCPUs (AMD EPYC).", "Together these used 12 vCPU-minutes."]}}